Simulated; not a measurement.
{"formula": "Cs3Pd2Cl7", "space_group": "I4/mmm", "property": "band gap", "method": {"name": "HSE06, without phonons or spin–orbit coupling", "program": "dft", "known_error": "In our one test on a magnet of a 4d or 5d metal HSE06's gap was about 2 eV wider than the measured one, and in 44 magnetic insulators of 3d metals it missed by 0.7 eV on average."}, "notes": ["Whether the gap is direct is judged in the zone of the magnetic cell, which is twice as large as the crystal's primitive cell and folds its bands.", "The remaining notes are on the crystal's structure and ground state.", "r²SCAN+rVV10 can choose the wrong magnetic order, or give one to a crystal that really has none."], "values": {"band_gap_eV": 1.95, "gap_type": "indirect", "least_direct_gap_eV": 2.2, "sizes_of_the_largest_moments_within_atomic_spheres_μB": {"Pd": 1.07}}, "structure": {"cell": {"a": 5.016, "c": 26.625}, "sites": [["Cs", "2a", 0, 0, 0], ["Cs", "4e", 0, 0, 0.1828], ["Pd", "4e", 0, 0, 0.4064], ["Cl", "2b", 0, 0, 0.5], ["Cl", "4e", 0, 0, 0.3128], ["Cl", "8g", 0, 0.5, 0.0931]], "relaxed_in": "r²SCAN+rVV10", "starting_structure": "a calculated one from the Alexandria database"}, "ground_state": {"method": "r²SCAN+rVV10", "program": "dft", "energy_above_hull_meV_per_atom": 0, "band_gap_eV": 0.79, "magnetic_order": "antiferromagnetic"}, "run_times": {"this_property": ["HSE06 single point with band energies (24 atoms, 15 k-points, bands at 7 k-points, spin-polarised): 98 s on 32 vCPUs (Intel Xeon)."]}}